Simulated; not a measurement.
{"subject": "Diffusion of one Bi adatom on Mo(100)", "series": ["Adatoms on Mo(100), in which the adatom changes", "Bi adatoms on metals' bcc (100) faces, in which the substrate's metal changes"], "substrate": "The cell has Mo₉₆ and one adatom, in 12.52 × 12.52 Å at 90°, and is 23.3 Å high. It was cut from the bcc crystal (a = 3.130 Å in PBEsol), and its lowest 32 atoms are held. The clean slab was relaxed in each semilocal method, also from one random shake, which found nothing lower by over 0.02 eV. No other reconstruction was tried, whatever the real face does.", "method": {"PBEsol": "Plane-wave PAW in the DFT code, with a cutoff of 420 eV (the middle of a smooth one), 3 × 3 k-points centred on Γ, Gaussian smearing of 0.15 eV extrapolated to zero, and a dipole correction. Sites and saddles were run without spin, unless a test of each found a lower magnetic state. Each site and saddle is converged to 0.03 eV/Å on DFT's own forces, and each saddle's DFT curvature along its path is negative or nearly zero, unless a doubt says otherwise. Forces had an SCF tolerance of 1e-6 eV an atom, which is looser than the default. Each energy had the default, and the program's search for lower electronic states. In a magnetic slab that search keeps the order of the slab's moments.", "r²SCAN+rVV10": "Converged in the same way at its own lattice constant (+0.4%), with a cutoff of 450 eV. Its points began at PBEsol's, and it had no search of its own for other sites or paths.", "RPBE": "Converged in the same way at its own lattice constant (+1.4%), with a cutoff of 420 eV. Its points began at PBEsol's, and it had no search of its own for other sites or paths.", "search": "The learned potential PET-MAD-S v1.6.0, corrected to this case's 51 PBEsol points, proposed the structures. From 9 unlike places it found 1 site and traced 2 paths between sites, and 3 exchanges with one surface atom, of which DFT followed the lowest if it came within about 0.6 eV of the hops. Every energy here is DFT's, but which sites a saddle joins, and the stability of each point in other directions, rest on that corrected potential. An exchange that DFT didn't follow can still end far below the adatom's lowest site.", "left_out": "The energies have no zero-point or thermal part, and no spin–orbit coupling. The cell is neutral, and the surface has no defects but those named."}, "known_errors": ["Against 87 measured barriers on flat faces, mostly of metals, r²SCAN+rVV10's median error is 26% (0.08 eV), more often too high than too low, which misses our mark of 20%. Between cases that share an adatom or a substrate and differ by over 0.1 eV, it has the right order in 169 of 186 pairs, with a mean error of 47% of the mean difference. The measurements have errors too, and those of different laboratories sometimes differ severalfold. On the 67 that all three have, the median errors are 25% in r²SCAN+rVV10, 26% in PBEsol and 19% in RPBE.", "Against 26 measured adsorption energies of metal atoms, nearly all on metals, r²SCAN+rVV10's median error is 26% (0.53 eV; always guessing the measured median gives 15%), and it binds too strongly in 21. That misses our mark of 10%.", "A harder search from other starts, begun on another potential, was made for 24 random cases of this sort. It changed none of 31 barriers by over 0.03 eV, and 2 more had a value in only one of the searches. Rearranged structures are only met by chance, and it met one over 0.1 eV below the usual search's lowest in 1 of those cases. In one its lowest site was 1.6 eV (20%) higher.", "In 15 random cases on flat metals, two more layers with a finer k-mesh and more vacuum changed barriers by a mean of 0.01 eV (2% of their mean size) and at most 0.03 eV, and adsorption energies by a mean of 0.04 eV (1% or less of their mean size) and at most 0.14 eV. In 1 case the larger cell gave no barrier. In one more the two cells' lowest sites were unlike structures, 2.8 eV apart.", "In 11 random cases on flat metals, a wider cell changed barriers by a mean of 0.01 eV (3% of their mean size) and at most 0.07 eV, and adsorption energies by a mean of 0.04 eV (1% of their mean size) and at most 0.11 eV. In one more the two cells' lowest sites were unlike structures, 1.1 eV apart."], "meanings": "An adsorption energy is from the clean slab and the free atom, and is negative where the atom binds. A barrier for hopping is the highest saddle on the lowest route that was found from the adatom's lowest site to a copy of it, less that site's energy. A structure counts as rearranged, and not as a site, if an atom of the slab has left its place, or if the adatom lies over 2 Å below where it would touch the slab from above (by covalent radii).", "doubts": ["Some of these results are doubtful; see the notes after them."], "energies_eV": {"barrier for hopping, in the easiest direction": {"PBEsol": 1.039, "r²SCAN+rVV10": 0.945, "RPBE": 0.821}, "adsorption energy": {"PBEsol": -5.126, "r²SCAN+rVV10": -4.814, "RPBE": -4.088}}, "agreement_between_methods": ["The barrier for hopping spans 0.218 eV among these 3 methods, or 23% of their mean size.", "The adsorption energy spans 1.038 eV among these 3 methods, or 22% of their mean size.", "They agree on the sign of each energy that more than one of them gives."], "rates_per_second": {"about": "At 25, 100, 250 and 400 °C, for crossing one copy of that saddle from the site that its barrier counts from, by transition-state theory with no tunnelling or recrossing. Every method takes PBEsol's prefactors, which treat the adatom alone, on a held slab, as a quantum harmonic oscillator. The prefactors haven't been checked against measurements, and an error of 0.1 eV in a barrier changes a rate 49-fold at 25 °C and 5.6-fold at 400 °C.", "hopping, in the easiest direction": {"prefactor": "2.5e12, 2.5e12, 2.5e12, 2.5e12 (from vibrations of 2.4, 2.4 and 3.0 THz at the site, and 2.1 and 3.2 THz across the saddle)", "PBEsol": "7.0e-6, 2.4e-2, 2.5e2, 4.2e4", "r²SCAN+rVV10": "2.7e-4, 4.4e-1, 2.0e3, 2.1e5", "RPBE": "3.4e-2, 2.1e1, 3.1e4, 1.8e6", "fastest_over_slowest": "4.8e3, 8.8e2, 1.3e2, 43"}}, "routes_in_PBEsol": {"barrier for hopping, in the easiest direction": "Routes of this height span the whole plane. On the corrected potential one of them has 2 moves, of 3.2 and 3.2 Å, and advances by (3.1, -3.1) Å."}, "sites_and_saddles_in_PBEsol": {"lowest site": {"place": "a fourfold hollow", "nearest_neighbours_A": "1 Mo at 2.85, 2 Mo at 2.88, 1 Mo at 2.90, 1 Mo at 3.13", "height_over_the_clean_slab's_outermost_atom_A": 1.76, "most_displaced_atom_of_the_slab": "Mo, by 0.22 Å", "adatom's_Bader_charge_e": -0.4, "adatom's_Hirshfeld_moment_muB": 0.0, "change_in_the_work_function_eV": -0.05, "atoms_around_the_adatom_A": "Bi 0.00 0.00 0.00; Mo 1.61 1.60 -1.73; Mo -1.73 1.52 -1.73; Mo 1.52 -1.73 -1.73; Mo -1.64 -1.64 -1.75; Mo -0.06 -0.06 -3.13"}, "saddle of the hop": {"energy_over_the_lowest_site_eV": 1.039, "place": "a bridge", "nearest_neighbours_A": "2 Mo at 2.76", "height_over_the_clean_slab's_outermost_atom_A": 2.19, "most_displaced_atom_of_the_slab": "Mo, by 0.32 Å", "adatom's_Bader_charge_e": -0.3, "adatom's_Hirshfeld_moment_muB": 0.0, "change_in_the_work_function_eV": 0.1, "adatom's_rough_share_of_the_motion_along_the_path": 0.94, "atoms_around_the_adatom_A": "Bi 0.00 0.00 0.00; Mo 0.10 -1.69 -2.17; Mo -0.10 1.69 -2.17; Mo 2.89 -1.41 -2.15; Mo -2.89 1.41 -2.15; Mo 1.55 0.02 -3.64; Mo -1.55 -0.02 -3.64; Mo -3.25 -1.42 -2.18; Mo 3.25 1.42 -2.18"}}, "clean_surface": {"work_function_eV": {"PBEsol": 4.1, "r²SCAN+rVV10": 4.1, "RPBE": 3.81}, "top_layer's_d_band_centre_from_the_Fermi_level_eV": {"PBEsol": {"Mo": -0.02}}, "largest_Hirshfeld_moment_of_an_atom_muB": {"PBEsol": 0.0, "r²SCAN+rVV10": 0.69, "RPBE": 0.0}}, "free_atom": {"moment_muB": {"PBEsol": 3.0, "r²SCAN+rVV10": 3.0, "RPBE": 3.0}}, "notes_on_the_results": {"doubts": ["The clean slab is magnetic in r²SCAN+rVV10 (up to 0.69 μB on an atom), but not in PBEsol and RPBE. That magnetism may be an error of the functional, which its values then carry."]}, "run_times": ["r²SCAN+rVV10 relaxation of a bulk metal in the DFT code (1 atoms): 9 s on 8 vCPUs (AMD EPYC).", "r²SCAN+rVV10 relaxation of a clean slab (96 atoms): 3,451 s on 16 vCPUs (AMD EPYC).", "PBEsol relaxation of a bulk metal in the DFT code (1 atoms): 7 s on 8 vCPUs (AMD EPYC).", "PBEsol relaxation of a clean slab, 2 runs (96 atoms): 278 to 531 s each on 16 vCPUs (AMD EPYC).", "search for sites and paths on the learned potential PET-MAD-S v1.6.0 (97 atoms): 253 s on 8 vCPUs (Intel Xeon).", "PBEsol single points that steer the search in the DFT code, 6 runs (97 atoms): 11 to 22 s each on one H100.", "search for sites and paths on the learned potential PET-MAD-S v1.6.0, corrected to the DFT points so far, 3 runs (97 atoms): 418 to 619 s each on 8 vCPUs (AMD EPYC, Intel Xeon).", "PBEsol points that settle a minimum, and its search for lower states, in the DFT code, 2 runs (97 atoms): 57 to 65 s each on one H100.", "PBEsol points that settle a saddle, and its search for lower states, in the DFT code, 3 runs (97 atoms): 55 to 88 s each on one H100.", "PBEsol single point of a clean slab, with the search for lower states, in the DFT code (96 atoms): 424 s on 16 vCPUs (AMD EPYC).", "PBEsol states of a free atom in the DFT code (1 atoms): 13 s on 8 vCPUs (AMD EPYC).", "PBEsol single points for the adatom's vibrations in the DFT code, 3 runs (97 atoms): 22 to 25 s each on one H100.", "r²SCAN+rVV10 single point of a clean slab, with the search for lower states, in the DFT code (96 atoms): 1,305 s on 16 vCPUs (AMD EPYC).", "r²SCAN+rVV10 states of a free atom in the DFT code (1 atoms): 44 s on 8 vCPUs (AMD EPYC).", "r²SCAN+rVV10 points that settle a minimum, and its search for lower states, in the DFT code (97 atoms): 153 s on one H100.", "r²SCAN+rVV10 points that settle a saddle, and its search for lower states, in the DFT code, 2 runs (97 atoms): 78 to 141 s each on one H100.", "RPBE relaxation of a bulk metal in the DFT code (1 atoms): 7 s on 8 vCPUs (AMD EPYC).", "RPBE relaxation of a clean slab, 2 runs (96 atoms): 254 to 824 s each on 16 vCPUs (AMD EPYC).", "RPBE single point of a clean slab, with the search for lower states, in the DFT code (96 atoms): 613 s on 16 vCPUs (AMD EPYC).", "RPBE states of a free atom in the DFT code (1 atoms): 14 s on 8 vCPUs (AMD EPYC).", "RPBE points that settle a minimum, and its search for lower states, in the DFT code (97 atoms): 84 s on one H100.", "RPBE points that settle a saddle, and its search for lower states, in the DFT code, 2 runs (97 atoms): 55 to 58 s each on one H100."]}